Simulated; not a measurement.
{"formula": "BiCrO4", "space_group": "Fddd", "property": "magnetic ground state among collinear orders", "method": {"name": "r²SCAN+U (U = 1 eV on Cr)", "program": "dft", "known_error": "On oxides and halides with a U in our tests, it told rightly whether a magnet has a net moment or is an antiferromagnet in 158 of 184, missed measured ordered moments by 0.3 μB on average, and gave an order to 10 of 11 that really have none. Its competing phases and elements may have used any of our builds. Put on one zero, their energies agreed within 0.13 meV per atom in nine of ten, but about one magnetic run in fifty ended in another state."}, "notes": ["The moments are spins alone, and a site's is that within a sphere whose radius is about 0.4 of its atom's shortest bond.", "The values with spin–orbit coupling rest on a further run, with no atom moved and the spins started along c. All the others leave it out.", "The polarisation is averaged over about 0.1 eV."], "caution": "Some of these results are doubtful; see the notes after them.", "values": {"magnetic_order": "ferromagnetic", "kind_of_order_is_decided_in_this_method": true, "net_moment_μB_per_formula_unit": 1.0, "magnetisation_T": 0.14, "site_moments_μB": {"Cr": 0.83}, "spin_polarisation_at_fermi_level_percent": 100, "whole_band_gap_of_the_insulating_spin_eV": 2.99, "with_spin_orbit": {"sizes_of_spin_moments_μB": {"Cr": 0.83}, "net_spin_moment_μB_per_formula_unit": 0.99}, "without_it_on_the_same_k_points": {"sizes_of_spin_moments_μB": {"Cr": 0.83}, "net_spin_moment_μB_per_formula_unit": 1.0}, "list_of_orders": [{"order": "parallel spins", "energy_meV_per_magnetic_atom": 0}, {"order": "spins opposed in half of the Cr–Cr pairs at 3.98 Å, all at 5.97 Å and all at 6.15 Å", "energy_meV_per_magnetic_atom": 6.0}, {"order": "spins opposed in half of the Cr–Cr pairs at 3.98 Å, none at 5.97 Å and all at 6.15 Å", "energy_meV_per_magnetic_atom": 7.1}, {"order": "spins opposed in half of the Cr–Cr pairs at 3.98 Å, all at 5.97 Å and none at 6.15 Å", "energy_meV_per_magnetic_atom": 7.8}, {"order": "spins opposed in all of the Cr–Cr pairs at 3.98 Å, none at 5.97 Å and none at 6.15 Å", "energy_meV_per_magnetic_atom": 9.7}]}, "structure": {"origin_choice": 2, "cell": {"a": 6.407, "b": 10.08, "c": 10.498}, "sites": [["Bi", "8a", 0.125, 0.125, 0.125], ["Cr", "8b", 0.125, 0.125, 0.625], ["O", "32h", 0.0461, 0.2798, 0.9587]], "relaxed_in": "r²SCAN+U (U = 1 eV on Cr)", "starting_structure": "a calculated one from the Materials Project"}, "ground_state": {"method": "r²SCAN+U", "program": "dft", "energy_above_hull_meV_per_atom": 69}, "notes_on_the_results": {"notes": ["By their coarse meshes of k-points, the list's energies can be several meV off.", "Another structure of this formula, one built by analogy with a form of BiVO₄, in space group I4_1/a, lies 7 meV per atom below the crystal.", "This is the lowest state found from 13 collinear starts. The list's distances and energies, per Cr, are from rougher runs with fewer k-points, on the structure relaxed from parallel spins. With the full k-points, and relaxed only where that promised a gain, the best other state lies 6.1 meV per Cr higher. The list leaves out further states, from +13.8 up.", "The electrons with a U may settle in several states, and this is the lowest that a search found in this cell.", "It is a half-metal, with its gap in the minority spin.", "The crystal comes out as a metal with its U, which suits insulators: a U favours moments, and an order of charges or orbitals that would open a gap can be missed.", "Spin–orbit coupling takes the ground state's density of states at the Fermi level from 0.10 to 0.13 per eV per atom."]}}